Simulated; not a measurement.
{"material": "amorphous Ge₅₀Se₂₄Te₁₇S₉", "nominal_atomic_percent": {"Ge": 50.0, "S": 9.0, "Se": 24.0, "Te": 17.0}, "how_its_cells_were_made": "A learned potential (a NEP) cooled 6 melts of about 100 atoms (starting temperature 1200 K) at 0.7 K/ps, under 0.3 GPa, and another, PET-MAD, annealed them. VASP, in r²SCAN+rVV10 without spin, then relaxed each glass's atoms and volume at 0 K. The melts were cooled under a load, which was chosen to bring six trial glasses near their measured densities. So fast a quench leaves more disorder than a real glass has, and the composition may really crystallise or unmix.", "cell": "Number 4 of 6. One cell's values scatter about the glass's.", "atoms_in_the_cell": {"Ge": 50, "S": 9, "Se": 24, "Te": 17}, "structure": {"method": "A learned potential's quench, last relaxed in r²SCAN+rVV10 by our DFT code.", "cubic_cell_side_angstrom": 13.923, "positions_angstrom": {"Ge": [[2.61, 11.12, 11.12], [7.98, 12.44, 9.0], [3.43, 5.27, 1.68], [1.96, 9.42, 6.88], [2.31, 2.47, 13.05], [12.11, 4.64, 3.24], [9.47, 12.84, 0.81], [5.87, 4.46, 6.81], [5.92, 11.1, 8.58], [2.85, 1.82, 10.74], [10.92, 11.0, 10.69], [1.04, 1.8, 8.91], [8.43, 7.22, 7.6], [3.73, 13.37, 10.78], [7.59, 8.06, 3.29], [4.74, 3.28, 10.11], [0.31, 5.99, 7.77], [12.78, 11.12, 4.71], [7.93, 1.07, 8.83], [5.75, 10.12, 12.4], [10.08, 0.03, 6.37], [2.09, 6.23, 4.7], [9.04, 7.19, 13.79], [3.84, 10.15, 5.38], [5.61, 13.87, 13.85], [9.27, 6.53, 11.17], [8.2, 10.76, 0.09], [11.45, 3.78, 9.44], [1.01, 7.88, 0.08], [9.62, 4.8, 3.39], [11.62, 6.87, 7.56], [10.72, 9.34, 8.87], [3.88, 0.96, 5.48], [3.49, 0.77, 1.82], [12.84, 12.58, 10.5], [0.82, 4.4, 13.4], [0.15, 0.14, 3.97], [13.6, 9.23, 12.23], [7.06, 2.59, 5.37], [12.67, 13.26, 1.85], [9.34, 0.8, 11.97], [2.0, 11.42, 2.68], [13.88, 6.53, 2.63], [6.75, 12.87, 3.86], [1.34, 10.36, 9.1], [6.01, 9.67, 6.47], [7.13, 5.2, 10.48], [5.97, 6.57, 1.89], [12.63, 3.6, 5.44], [12.28, 4.19, 13.64]], "S": [[6.15, 7.54, 7.06], [5.8, 13.06, 11.64], [10.24, 1.02, 8.43], [4.98, 2.65, 7.99], [1.09, 4.56, 1.79], [1.05, 12.14, 4.92], [11.2, 6.19, 9.87], [11.18, 4.54, 6.86], [1.76, 6.23, 12.56]], "Se": [[7.33, 0.44, 6.45], [4.0, 4.83, 4.06], [6.75, 3.06, 11.46], [4.33, 12.44, 4.61], [11.25, 9.65, 12.64], [11.21, 13.69, 13.26], [4.77, 5.68, 10.21], [8.95, 6.63, 4.74], [2.03, 1.66, 3.78], [4.82, 9.56, 10.07], [3.09, 9.22, 3.34], [10.43, 12.96, 2.99], [13.83, 8.58, 9.9], [0.96, 4.27, 6.1], [8.81, 11.98, 11.22], [4.15, 3.03, 0.61], [7.98, 0.82, 0.26], [0.33, 11.6, 12.24], [7.56, 10.09, 4.68], [8.48, 8.52, 9.89], [8.04, 4.74, 8.23], [9.15, 2.59, 4.19], [13.89, 12.18, 8.39], [5.61, 1.5, 3.67]], "Te": [[0.32, 4.28, 9.87], [9.53, 9.1, 1.84], [13.21, 1.19, 10.91], [3.98, 12.84, 8.22], [2.87, 6.95, 7.32], [13.67, 8.75, 5.7], [1.41, 0.31, 0.15], [11.96, 2.53, 1.7], [12.02, 6.68, 0.48], [3.16, 9.85, 13.39], [10.25, 3.64, 12.16], [6.35, 7.49, 13.28], [8.13, 4.97, 1.15], [13.33, 10.53, 2.08], [9.54, 11.19, 7.29], [6.01, 11.59, 1.45], [12.89, 1.06, 6.19]]}}, "density": {"method": "The volume that VASP's r²SCAN+rVV10 gave after the learned potential's quench.", "known_error": "It was about 4% under the measured density in 32 chalcogenide glasses and films.", "g_per_cm3": 4.91}, "thermal_conductivity": {"method": "Calculated by the harmonic theory of Allen and Feldman, in r²SCAN+rVV10 without spin, by our plane-wave PAW DFT code. That relaxed the cell's atoms again at its volume, to 0.003 eV/Å, and found its force constants by perturbation theory, at 300 eV and Γ. They were interpolated to 4×4×4 wavevectors. The long-ranged forces of the Born charges are left out in this cell, where the filled and empty levels at that k-point, which may be a defect's, lie within 0.5 eV, and the levels there are smeared by 0.05 eV. A mode's diffusivity sums its couplings to the others by the heat flux, and we gave that sum's delta function a Gaussian's standard deviation of 0.41 meV, which is four spacings of the lower half of the modes. The modes have Bose–Einstein statistics, and the structure is frozen at every temperature. Anharmonicity, the long free paths of sound waves, any electrons' heat and a film's interfaces are left out.", "known_error": "It usually reads low, and it failed its check on changes. For about 35 chalcogenide glasses and films at room temperature, it gave a median of about 0.75 of the measured value, and 0.6 to 1.15 for eight in ten. Most bulk selenides read about 0.7, as did Ge₂Sb₂Te₅, the best-measured film, while one laboratory's films and two Te-rich glasses mostly read high. It followed the changes among bulk Ge–Ga–Se glasses, but among like tellurides it did worse than assuming none. Other temperatures are unchecked, and many such glasses soften or crystallise below 600 K.", "at_300_k_w_per_m_k": 0.189, "along_x_y_and_z_at_300_k_w_per_m_k": [0.192, 0.186, 0.188], "by_temperature_w_per_m_k": {"100 K": 0.17, "150 K": 0.181, "200 K": 0.185, "250 K": 0.188, "300 K": 0.189, "400 K": 0.19, "500 K": 0.191, "600 K": 0.191}}, "run_times": ["r²SCAN+rVV10 relaxation, perturbation theory and Allen–Feldman sums in our DFT code (100 atoms): 770 s on 16 vCPUs (AMD EPYC)."]}